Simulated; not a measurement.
{"formula": "CsBa2SnS4Cl", "space_group": "I4/mcm", "property": "phonon spectrum", "method": {"name": "harmonic phonons by finite displacements in r²SCAN+rVV10", "program": "The DFT code for the forces and phonopy 4.13 for the interpolation, with our own scripts for the force constants and sums", "known_error": "In our tests of r²SCAN on insulators without moments, the highest optical frequency at Γ, without any longitudinal shift, was typically 1.3% from the measured one (91 crystals) and the entropy at 298 K 1.2% (62), with nine in ten within about 6 and 4%, but one soft polar mode was 30% too low."}, "notes": ["The force constants are from frozen waves at 4 distinct wavevectors, on a superlattice that is at least 17 Å across.", "The LO–TO splitting is from Born charges and ε∞ found by perturbation theory with r²SCAN.", "The optical frequencies at Γ are without the shift of the longitudinal modes.", "The sums over the modes are given whether or not the crystal survives to each temperature, and leave out anharmonicity and thermal expansion.", "An instability between the calculated wavevectors could be missed, as could a weak one to a uniform strain.", "The Debye temperature is that of a Debye spectrum with the same mean frequency, and can lie far from the usual one, which rests on the sound waves.", "The dispersion's lines are in the reciprocal axes of the conventional cell, and run from Γ up to the wave that doubles the primitive cell. A point with * is interpolated, which is least sure for the lowest branches, and can make a real mode imaginary. At ζ = 0 the longitudinal modes have their shift for that direction.", "Wavevectors q are in the reciprocal axes of the conventional cell.", "The values leave out spin–orbit coupling.", "The remaining notes are on the crystal's structure and ground state.", "The gap in r²SCAN+rVV10 is typically 20 to 30% too narrow, by our tests."], "values": {"has_imaginary_modes": false, "highest_frequency_cm-1": 407, "optical_frequencies_at_gamma_cm-1": [47, 47, 58, 58, 62, 63, 63, 63, 67, 67, 67, 75, 88, 94, 99, 102, 104, 104, 105, 105, 111, 112, 118, 118, 120, 120, 125, 129, 129, 132, 132, 142, 142, 144, 154, 162, 162, 164, 165, 165, 175, 192, 193, 346, 346, 361, 361, 372, 375, 375, 384], "highest_longitudinal_frequency_at_gamma_cm-1": 407, "frequencies_at_zone_boundary_cm-1": {"q = (1/2, 0, 1/2)": [42, 42, 44, 44, 59, 59, 64, 64, 66, 66, 67, 67, 74, 74, 81, 81, 90, 90, 93, 93, 101, 101, 112, 112, 116, 116, 118, 118, 123, 123, 129, 129, 136, 136, 141, 141, 145, 145, 164, 164, 166, 166, 187, 187, 191, 191, 346, 346, 365, 365, 376, 376, 386, 386], "q = (1/2, 1/2, 0)": [42, 48, 52, 53, 56, 56, 56, 56, 60, 62, 63, 64, 76, 83, 86, 86, 86, 91, 95, 97, 101, 103, 106, 106, 108, 113, 116, 122, 126, 129, 132, 133, 133, 134, 141, 142, 147, 151, 151, 157, 172, 176, 180, 183, 188, 200, 344, 347, 364, 370, 372, 375, 375, 393], "q = (0, 0, 1)": [45, 45, 51, 51, 59, 60, 60, 60, 67, 75, 76, 76, 76, 76, 88, 88, 90, 90, 90, 92, 97, 97, 105, 110, 110, 111, 120, 121, 121, 123, 129, 132, 132, 132, 136, 144, 150, 150, 151, 151, 177, 178, 178, 182, 199, 199, 345, 345, 364, 364, 373, 375, 379, 407]}, "dispersion_cm-1": {"(ζ, 0, 0)": {"ζ = 0": [0, 0, 0, 47, 47, 58, 58, 62, 63, 63, 63, 67, 67, 67, 75, 88, 94, 99, 102, 104, 105, 105, 109, 111, 112, 118, 120, 120, 125, 128, 129, 129, 132, 134, 142, 144, 153, 154, 162, 164, 165, 165, 175, 191, 192, 193, 346, 346, 361, 373, 375, 375, 383, 384], "ζ = 1/2*": [36, 43, 52, 53, 55, 57, 59, 64, 66, 67, 68, 68, 69, 76, 76, 79, 84, 91, 97, 100, 100, 101, 110, 112, 112, 113, 121, 121, 123, 125, 126, 130, 135, 140, 141, 141, 147, 149, 156, 157, 168, 179, 181, 186, 190, 194, 345, 346, 365, 371, 374, 374, 379, 392], "ζ = 1": [45, 45, 51, 51, 59, 60, 60, 60, 67, 75, 76, 76, 76, 76, 88, 88, 90, 90, 90, 92, 97, 97, 105, 110, 110, 111, 120, 121, 121, 123, 129, 132, 132, 132, 136, 144, 150, 150, 151, 151, 177, 178, 178, 182, 199, 199, 345, 345, 364, 364, 373, 375, 379, 407]}, "(ζ, ζ, 0)": {"ζ = 0": [0, 0, 0, 47, 47, 58, 58, 62, 63, 63, 63, 67, 67, 67, 75, 88, 94, 99, 102, 104, 105, 105, 109, 111, 112, 118, 120, 120, 125, 128, 129, 129, 132, 134, 142, 144, 153, 154, 162, 164, 165, 165, 175, 191, 192, 193, 346, 346, 361, 373, 375, 375, 383, 384], "ζ = 1/4*": [26, 33, 45, 45, 57, 57, 59, 62, 63, 64, 65, 66, 68, 72, 76, 86, 86, 92, 101, 102, 103, 104, 105, 111, 112, 113, 118, 123, 126, 128, 128, 130, 133, 140, 141, 145, 146, 151, 154, 160, 171, 172, 178, 186, 189, 199, 345, 347, 362, 373, 373, 375, 377, 391], "ζ = 1/2": [42, 48, 52, 53, 56, 56, 56, 56, 60, 62, 63, 64, 76, 83, 86, 86, 86, 91, 95, 97, 101, 103, 106, 106, 108, 113, 116, 122, 126, 129, 132, 133, 133, 134, 141, 142, 147, 151, 151, 157, 172, 176, 180, 183, 188, 200, 344, 347, 364, 370, 372, 375, 375, 393]}, "(0, 0, ζ)": {"ζ = 0": [0, 0, 0, 47, 47, 58, 58, 62, 63, 63, 63, 67, 67, 67, 75, 88, 94, 99, 102, 104, 104, 105, 105, 111, 112, 118, 118, 120, 120, 125, 129, 132, 132, 142, 142, 144, 154, 157, 162, 162, 164, 165, 165, 192, 193, 200, 346, 346, 361, 361, 373, 375, 384, 407], "ζ = 1/2*": [28, 28, 47, 52, 52, 61, 61, 61, 61, 62, 62, 72, 72, 73, 75, 95, 97, 97, 98, 98, 99, 99, 99, 104, 115, 115, 122, 122, 125, 126, 129, 133, 133, 134, 141, 141, 145, 151, 159, 159, 170, 173, 173, 188, 196, 199, 345, 345, 363, 363, 373, 375, 381, 407], "ζ = 1": [45, 45, 51, 51, 59, 60, 60, 60, 67, 75, 76, 76, 76, 76, 88, 88, 90, 90, 90, 92, 97, 97, 105, 110, 110, 111, 120, 121, 121, 123, 129, 132, 132, 132, 136, 144, 150, 150, 151, 151, 177, 178, 178, 182, 199, 199, 345, 345, 364, 364, 373, 375, 379, 407]}}, "density_of_states": {"bin_width_cm-1": 25, "percent_of_modes": [0, 5, 19, 13, 17, 16, 7, 8, 0, 0, 0, 0, 0, 4, 6, 5, 0]}, "mean_frequency_cm-1": 147, "mean_frequency_by_element_cm-1": {"Cs": 62, "Ba": 85, "Sn": 154, "S": 202, "Cl": 130}, "debye_temperature_of_the_mean_frequency_K": 283, "widest_gap_cm-1": 144, "branch_groups": [{"branches": 46, "range_cm-1": [0, 200], "kinetic_energy_percent": {"S": 37, "Ba": 26, "Cl": 13, "Cs": 13, "Sn": 11}}, {"branches": 2, "range_cm-1": [344, 347], "kinetic_energy_percent": {"S": 82, "Sn": 18}}, {"branches": 6, "range_cm-1": [361, 407], "kinetic_energy_percent": {"S": 87, "Sn": 13}}], "zero_point_energy_meV_per_atom": 27.4, "vibrational_free_energy_meV_per_atom": {"50 K": 26, "100 K": 21, "200 K": -4, "298 K": -39, "600 K": -191, "1000 K": -452}, "vibrational_entropy_J_per_K_mol_atoms": {"50 K": 6.1, "100 K": 16.0, "200 K": 30.0, "298 K": 39.1, "600 K": 56.0, "1000 K": 68.7}, "isochoric_heat_capacity_J_per_K_mol_atoms": {"50 K": 10.6, "100 K": 17.6, "200 K": 22.2, "298 K": 23.6, "600 K": 24.6, "1000 K": 24.8}, "isochoric_specific_heat_at_298_K_J_per_g_K": 0.307, "mean_on_site_force_constant_N_per_m": {"Cs": 32, "Ba": 68, "Sn": 249, "S": 100, "Cl": 37}, "rms_displacement_along_one_axis_at_298_K_Å": {"Cs": 0.132, "Ba": 0.108, "Sn": 0.096, "S": 0.122, "Cl": 0.127}, "rms_displacement_along_one_axis_at_0_K_Å": {"Cs": 0.047, "Ba": 0.041, "Sn": 0.038, "S": 0.06, "Cl": 0.062}, "rms_displacement_by_axis_at_298_K_Å": {"Cs": {"c": 0.125, "perpendicular to c": 0.135}, "Ba": {"c": 0.108, "perpendicular to c": 0.108}, "Sn": {"c": 0.078, "perpendicular to c": 0.104}, "S": {"c": 0.109, "perpendicular to c": 0.128}, "Cl": {"c": 0.133, "perpendicular to c": 0.124}}}, "structure": {"cell": {"a": 8.719, "c": 14.182}, "sites": [["Cs", "4a", 0, 0, 0.25], ["Ba", "8h", 0.1607, 0.6607, 0], ["Sn", "4b", 0, 0.5, 0.25], ["S", "16l", 0.1448, 0.6448, 0.3616], ["Cl", "4c", 0, 0, 0]], "relaxed_in": "r²SCAN+rVV10", "starting_structure": "a calculated one from the Open Quantum Materials Database"}, "ground_state": {"method": "r²SCAN+rVV10", "program": "dft", "energy_above_hull_meV_per_atom": 0, "magnetic_order": "none"}, "notes_on_the_results": {"notes": ["The zone's boundary is listed only where a wave doubles the cell. The softest mode there has 35% of its kinetic energy on Cs, 32% on Ba, 17% on Sn and 14% on S, and moves the atoms mostly perpendicular to c. Cs moves furthest."]}, "run_times": {"this_property": ["r²SCAN+rVV10 single point (18 atoms, 4×4×4 k-mesh): 20 s on 4 vCPUs (AMD EPYC).", "r²SCAN+rVV10 single point, 41 runs: from 16 s (18 atoms, 4×4×4 k-mesh) to 40 s (36 atoms, 32 k-points) on 16 vCPUs (AMD EPYC), summing to 20 min.", "r²SCAN DFPT permittivity and Born charges with their ground state (18 atoms, 3×3×3 k-mesh, further k-points of its own for the field's response): 18 s on 16 vCPUs (AMD EPYC).", "phonopy, phonon spectrum and thermal properties from given force constants (18 atoms): 3 s on 4 vCPUs (AMD EPYC).", "phonopy, phonon density of states from given force constants (18 atoms): 2 s on 4 vCPUs (AMD EPYC).", "phonopy, phonon dispersion from given force constants (18 atoms): 1 s on 4 vCPUs (AMD EPYC).", "Together these used 5.3 vCPU-hours."]}}